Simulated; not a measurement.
{"formula": "GeSeS", "space_group": "P2_1/c", "property": "point defect", "of": {"defect": "Cr on Ge's site"}, "method": {"name": "HSE06 supercell at one k-point, with the atoms held where r²SCAN+rVV10 left them after a search in PBEsol, and corrected for its size", "program": "VASP 6.6.1, with our DFT code for the band gap and the permittivities, and pydefect 0.10.1 for the correction", "known_error": "Twelve levels of V to Ni in five semiconductors, none an oxide or halide, lay 0.2 eV too near the valence band on average and up to 0.75."}, "notes": ["Charges from +2 to −2 were calculated, in a supercell of 48 atoms whose images lie 11.5 Å apart. There, at one mean-value k-point, away from Γ, VASP relaxed 26 defect structures with PBEsol, and then, with r²SCAN+rVV10, the best at each charge that the defect held. A relaxation stops, often at its first step in the second functional, once it is predicted to gain under 4 meV more in the first or 8 meV in the second, and that gain is counted. One that runs out of steps may have up to 50 meV left. The size correction (after Kumagai and Oba) uses a static permittivity of 5.7 to 8.2 by axis.", "VASP then ran HSE06 on four of the defect's structures and on the perfect cell, with the atoms held. Those are the states that were stable in r²SCAN or might become so, with any other spin that lay lowest in PBEsol but that neither of the two could hold, and the hybrid hasn't tested any other charge. The valence-band top is the perfect cell's highest level, moved by r²SCAN's step from its k-point to the true top, and the gap of 2.6 eV is HSE06's by our DFT code.", "Where Cr has a partly filled d or f shell, its levels are less sure, since its structures and spins come from semilocal functionals, and a hybrid too can misplace such a shell.", "Only the nearest neighbours are listed, so longer bonds may be left out.", "The remaining notes are on the crystal's structure and ground state.", "The gap in r²SCAN+rVV10 is typically 20 to 30% too narrow, by our tests."], "caution": "Some of these results are doubtful; see the notes after them.", "values": {"host_band_gap_eV": 2.61, "stable_charges": [0, -1], "transition_levels": [{"charges": "0/-1", "above_valence_band_eV": 1.21, "below_conduction_band_eV": 1.41}]}, "structure": {"cell": {"a": 6.207, "b": 8.434, "c": 5.989, "beta": 99.86}, "sites": [["Ge", "4e", 0.1269, 0.1388, 0.1275], ["Se", "4e", 0.2529, 0.6076, 0.5073], ["S", "4e", 0.2533, 0.1385, 0.4985]], "relaxed_in": "r²SCAN+rVV10", "starting_structure": "a calculated one, made by putting other elements into a structure from the Materials Project or the Crystallography Open Database and relaxing it with the learned potential PET-OMat"}, "ground_state": {"method": "r²SCAN+rVV10", "program": "our DFT code", "energy_above_hull_meV_per_atom": 7, "magnetic_order": "none"}, "notes_on_the_results": {"notes": ["As the Fermi level rises through the gap, the defect's charge goes from 0 to −1. (0/−1) lies 1.21 eV above the valence-band top and 1.41 eV below the conduction-band bottom. No positive state was found to be stable in the gap (though the crossing (+1/0) lies only 0.02 eV inside the valence band).", "Counting from the valence-band top, the study from r²SCAN+rVV10's energies, in the same gap, has (+1/0) at 0.31 eV; (0/−1) at 1.51 eV.", "At a charge of 0, with two unpaired electrons and 82% of the atoms' spin on one Cr, it has 2 S at 2.18 Å and 2 Se at 2.34 Å, where Ge had 2 S at 2.23 Å and 2 Se at 2.37 Å. At a charge of −1, with three unpaired electrons and 90% of the atoms' spin on one Cr, it has 2 S at 2.28 to 2.33 Å and 3 Se at 2.46 to 2.82 Å, where Ge had 2 S at 2.23 Å and 2 Se at 2.37 Å, and lies 0.8 Å off the site.", "HSE06 often makes so wide a gap too narrow, by a few tenths of an eV or, in the widest, by over 2 eV, so levels may lie further from one edge or both than is given, and one just inside the true gap may be missed."]}, "run_times": {"this_property": ["Our DFT code, r²SCAN single point, 2 runs (12 atoms): 9 s (36 k-points) and 17 s (126 k-points) on 4 vCPUs (AMD EPYC).", "Our DFT code, r²SCAN single point with band energies, 2 runs (12 atoms, 36 k-points): 8 s (bands at 56 k-points) and 12 s (bands at 95 k-points) on 16 vCPUs (AMD EPYC).", "Our DFT code, r²SCAN single point with band energies, 3 runs (12 atoms): from 13 s (36 k-points, bands at 30 k-points) to 17 s (60 k-points, bands at 4 k-points) on 4 vCPUs (AMD EPYC), summing to 46 s.", "Our DFT code, HSE06 single point with band energies (12 atoms, 45 k-points, bands at 6 k-points): 2.6 min on 16 vCPUs (AMD EPYC).", "Our DFT code, r²SCAN DFPT Γ-point phonons, permittivity and Born charges with their ground state (12 atoms, 60 k-points, further k-points of its own for the field's response): 53 s on 16 vCPUs (AMD EPYC).", "pydefect, finite-size charge corrections, 27 runs: 2 to 3 s each on 4 vCPUs, summing to 55 s.", "Its runs, timed or not, include those on the perfect crystal, and the semilocal search for the defect's structures."]}}